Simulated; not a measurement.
{"material": "Be₄B on SiGe(110)", "family": "metallic compounds on silicon and germanium", "design": {"semiconductor": "SiGe", "face": "(110)", "contact": "Be4B"}, "name": "Be₄B on SiGe(110)", "semiconductor": "SiGe", "semiconductor_face": "(110)", "contact": "Be4B", "contact_structure": "relaxed from COD 1511458", "contact_space_group": "P4/nmm", "spin": "none, so any magnetic order is left out", "terminating_element": null, "segregated_element": null, "method": "Periodic cells of alternating semiconductor and contact, each with two interfaces and its own orientation of the contact, which takes the strain. The learned potential PET-MAD chose each cell's endings and arrangement. Our DFT code then relaxed all but the semiconductor's middle in r²SCAN (PAW, 480 eV). A barrier joins r²SCAN's Fermi level to the bulk's HSE06 band edges through the electrostatic potential in that middle, with spin–orbit coupling in the valence edge. It and the interface energy are means of the cell's two interfaces. The interface energy is against the bulk semiconductor and the strained contact, whose strain energy is the learned potential's, at the chemical potentials given, which are in the middle of any range that is left free, and against the pure element for any added atoms. That with no reservoir has each cell at the potentials that favour it least, of those that the two crystals allow. A relaxation has settled once its forces are under 0.12 eV/Å and the next step promises under 0.03 eV, or once they are under 0.35 eV/Å and two steps have gained under 0.03 eV.", "check_against_measurements": {"summary": "This method failed its comparison with measurements on such contacts. Against published barriers of 12 compound contacts on Si and Ge, half of them sputtered nitrides and most with one reading, it was 0.30 eV off (root mean square). The difference between two contacts was 0.36 eV off, which is worse than the 0.26 eV of predicting none, and had the right sign in only 7 of 18 pairs that differ by 0.2 eV or more. Three of the nitrides, including the worst miss, had an amorphous layer at the interface, which the calculation lacks, but it fails without them too. SiGe and interface energies are unchecked. So these values are this method's, and aren't known to be a real contact's.", "properties": {}}, "notes": ["with one cell, the barrier is that of the arrangement found, and another search could give a different one", "every interface is clean and at 0 K; the search lets the outer 3 to 4 Å of each crystal mix, which for a reactive metal can take up most or all of the contact, as that may be only 11 Å thick", "the search is short and can miss the lowest arrangement, and the barriers have no image lowering or band bending", "the k-mesh is shifted to leave out the zone's centre, so states at a band's very edge aren't sampled; a negative barrier means that the Fermi level lies in the band, and its size is rough", "VASP supplied the band edges' small steps from the k-mesh to the true extrema, and the spin–orbit shift", "SiGe is an ordered crystal, which stands for the alloy with equal parts"], "electron_barrier_eV": 0.22, "hole_barrier_eV": 0.81, "hse06_band_gap_eV": 1.03, "interface_energy_J_per_m2": 1.29, "interface_energy_with_no_reservoir_J_per_m2": 1.32, "values_are": "means over the cells", "cells_without_a_result": 0, "barrier_standard_error_eV": 0.14, "barrier_standard_error_is": "from the 0.14 eV by which such a contact's cells usually scatter", "chemical_potentials_against_the_elements_eV": {"Si": 0.01, "Ge": 0.01, "Be": 0.0, "B": -0.06}, "cells": [{"contact_face": "(001)", "contact_strains_percent": [1.4, -4.4], "area_angstrom2": 65.2, "formula": "B24Be84Ge39Si39", "electron_barrier_eV": 0.22, "hole_barrier_eV": 0.81, "interface_energy_J_per_m2": 1.29, "k_mesh": [4, 4, 1], "largest_force_eV_per_angstrom": 0.082, "relaxation_settled": true, "thickest_mixed_layer_angstrom": 0.0, "contact_atoms": 108, "contact_atoms_over_3.6_angstrom_from_the_semiconductors": 78, "structure_from_the_learned_potential": {"lattice_angstrom": [[3.921, 5.545, 0.0], [-7.841, 5.545, 0.0], [-0.994, 1.346, 38.949]], "species": ["Be", "Be", "Be", "Be", "Be", "Be", "Be", "Be", "Be", "Be", "Be", "Be", "B", "B", "B", "B", "B", "B", "Be", "Be", "Be", "Be", "Be", "Be", "Be", "Be", "Be", "Be", "Be", "Be", "Si", "Si", "Ge", "Ge", "Si", "Ge", "Ge", "Si", "Ge", "Si", "Ge", "Si", "Si", "Si", "Si", "Ge", "Ge", "Ge", "Si", "Si", "Si", "Ge", "Ge", "Ge", "Si", "Si", "Si", "Ge", "Ge", "Ge", "Si", "Si", "Si", "Ge", "Ge", "Ge", "Si", "Si", "Si", "Ge", "Ge", "Ge", "Si", "Si", "Si", "Ge", "Ge", "Ge", "Si", "Si", "Si", "Ge", "Ge", "Ge", "Si", "Si", "Si", "Ge", "Ge", "Ge", "Ge", "Ge", "Ge", "Si", "Si", "Si", "Si", "Ge", "Si", "Ge", "Si", "Ge", "Ge", "Si", "Ge", "Ge", "Si", "Si", "Be", "Be", "Be", "Be", "Be", "Be", "Be", "Be", "Be", "Be", "Be", "Be", "B", "B", "B", "B", "B", "B", "Be", "Be", "Be", "Be", "Be", "Be", "Be", "Be", "Be", "Be", "Be", "Be", "B", "B", "B", "B", "B", "B", "Be", "Be", "Be", "Be", "Be", "Be", "Be", "Be", "Be", "Be", "Be", "Be", "Be", "Be", "Be", "Be", "Be", "Be", "Be", "Be", "Be", "Be", "Be", "Be", "Be", "Be", "Be", "Be", "Be", "Be", "Be", "Be", "Be", "Be", "Be", "Be", "B", "B", "B", "B", "B", "B"], "cartesian_positions_angstrom": [[1.288, 3.95, -15.972], [-3.289, 3.036, -15.973], [-1.308, 5.788, -15.957], [-0.666, 1.186, -15.948], [-0.994, 3.489, -15.949], [-1.657, 8.097, -15.932], [-5.884, 4.86, -15.923], [-4.258, 9.97, -15.923], [-3.947, 7.659, -15.915], [-3.612, 5.357, -15.905], [-6.214, 7.167, -15.902], [0.974, 6.266, -15.9], [0.3, 2.543, -14.784], [-2.956, 9.035, -14.772], [-2.281, 4.443, -14.78], [-0.323, 7.172, -14.75], [2.258, 5.35, -14.743], [-4.914, 6.252, -14.71], [-3.149, 2.971, -13.838], [-1.628, 8.102, -13.82], [1.247, 3.948, -13.829], [-0.968, 3.529, -13.81], [-4.271, 9.991, -13.798], [-3.691, 5.198, -13.768], [-6.149, 7.296, -13.763], [-1.323, 5.823, -13.762], [-0.781, 1.255, -13.756], [-5.992, 4.906, -13.707], [-3.838, 7.607, -13.692], [0.931, 6.216, -13.693], [-1.929, 2.589, -11.924], [-5.672, 8.519, -11.899], [0.023, 4.356, -11.864], [-4.112, 3.94, -11.867], [-2.17, 8.079, -11.67], [-3.701, 9.914, -11.618], [-5.798, 7.04, -9.895], [-3.988, 5.427, -9.898], [1.979, 6.942, -9.823], [0.005, 5.556, -9.819], [-2.03, 6.785, -9.722], [-7.762, 5.689, -9.71], [-5.822, 8.349, -7.874], [-1.994, 8.272, -7.822], [-1.971, 2.806, -7.872], [-3.972, 4.129, -7.871], [0.031, 4.147, -7.865], [-3.883, 9.753, -7.811], [-3.936, 5.525, -5.897], [-7.828, 5.576, -5.858], [0.007, 5.54, -5.894], [-1.97, 6.904, -5.864], [-5.862, 6.953, -5.9], [1.961, 6.946, -5.903], [-1.96, 8.317, -3.921], [-5.881, 8.317, -3.921], [-1.96, 2.772, -3.921], [-3.921, 4.158, -3.921], [-3.921, 9.703, -3.921], [0.0, 4.158, -3.921], [-3.921, 5.545, -1.96], [0.0, 0.0, -1.96], [0.0, 5.545, -1.96], [-1.96, 6.931, -1.96], [-5.881, 6.931, -1.96], [1.96, 6.931, -1.96], [-1.96, 8.317, 0.0], [-5.881, 8.317, 0.0], [-1.96, 2.772, 0.0], [-3.921, 4.158, 0.0], [-3.921, 9.703, 0.0], [0.0, 4.158, 0.0], [-3.921, 5.545, 1.96], [-7.841, 5.545, 1.96], [0.0, 5.545, 1.96], [-1.96, 6.931, 1.96], [-5.881, 6.931, 1.96], [1.96, 6.931, 1.96], [-1.96, 8.317, 3.921], [1.96, 2.772, 3.921], [-1.96, 2.772, 3.921], [-3.921, 4.158, 3.921], [-3.921, 9.703, 3.921], [0.0, 4.158, 3.921], [-3.911, 5.575, 5.858], [-7.84, 5.537, 5.895], [-0.021, 5.524, 5.897], [-1.946, 6.952, 5.899], [-5.886, 6.943, 5.901], [1.946, 6.903, 5.864], [-3.89, 4.205, 7.811], [-3.901, 9.685, 7.865], [-0.062, 4.127, 7.87], [1.937, 2.801, 7.87], [-2.002, 2.723, 7.823], [-1.909, 8.347, 7.874], [-3.852, 5.692, 9.705], [1.877, 6.779, 9.722], [-3.933, 11.086, 9.824], [-5.881, 6.928, 9.814], [-0.079, 5.42, 9.899], [-1.884, 7.038, 9.894], [-3.713, 4.38, 11.618], [-2.195, 2.533, 11.667], [-0.204, 3.918, 11.858], [-3.923, 9.878, 11.869], [-1.753, 8.514, 11.901], [-5.872, 8.093, 11.926], [-6.892, 6.22, 13.683], [0.066, 7.581, 13.678], [-2.09, 4.877, 13.707], [-4.679, 6.741, 13.749], [2.626, 5.764, 13.758], [-2.23, 7.275, 13.758], [0.224, 5.175, 13.762], [-4.294, 4.396, 13.799], [-4.91, 9.019, 13.806], [-2.7, 9.474, 13.826], [-1.648, 2.512, 13.813], [0.74, 2.957, 13.827], [-1.002, 6.221, 14.704], [-5.594, 5.318, 14.742], [-0.332, 1.598, 14.743], [1.63, 4.41, 14.776], [-2.968, 3.456, 14.77], [-3.629, 8.054, 14.781], [-6.882, 6.23, 15.894], [-2.304, 7.132, 15.897], [0.297, 5.323, 15.901], [-0.036, 7.626, 15.908], [-4.269, 4.392, 15.923], [-1.973, 4.828, 15.919], [-1.667, 2.521, 15.924], [-4.924, 9.0, 15.945], [-4.598, 6.699, 15.945], [2.6, 5.758, 15.952], [0.626, 3.002, 15.968], [-2.639, 9.461, 15.969], [1.281, 6.684, 17.144], [-3.944, 10.38, 17.17], [-1.33, 8.54, 17.15], [-0.68, 3.909, 17.151], [-5.906, 7.615, 17.165], [-3.29, 5.762, 17.146], [0.303, 5.298, 18.07], [-4.928, 8.997, 18.095], [-2.312, 7.15, 18.065], [-1.661, 2.524, 18.078], [-6.886, 6.226, 18.074], [-4.271, 4.379, 18.08], [-0.025, 7.611, 18.068], [2.588, 5.761, 18.082], [-2.638, 9.459, 18.091], [-1.986, 4.837, 18.074], [0.627, 2.989, 18.09], [-4.599, 6.689, 18.078], [1.28, 6.688, 19.339], [-3.945, 10.387, 19.344], [-1.33, 8.528, 19.337], [-0.68, 3.913, 19.337], [-5.906, 7.606, 19.348], [-3.292, 5.768, 19.335], [-1.004, 6.228, 19.594], [1.609, 4.375, 19.606], [-3.622, 8.067, 19.604], [-2.966, 3.446, 19.597], [-0.352, 1.604, 19.605], [-5.581, 5.305, 19.602], [-0.026, 7.61, 20.868], [2.592, 5.762, 20.867], [-2.641, 9.452, 20.86], [-1.985, 4.836, 20.847], [0.627, 2.99, 20.875], [-4.598, 6.682, 20.875], [0.303, 5.3, 20.853], [-4.926, 8.996, 20.871], [-2.313, 7.145, 20.861], [-1.658, 2.528, 20.864], [-6.887, 6.223, 20.872], [-4.274, 4.375, 20.85], [-1.004, 6.218, 21.774], [1.609, 4.378, 21.795], [-3.622, 8.068, 21.799], [-2.968, 3.454, 21.779], [-0.351, 1.602, 21.801], [-5.582, 5.29, 21.792]]}, "structure_relaxed_in_r2scan": {"lattice_angstrom": [[3.921, 5.545, 0.0], [-7.841, 5.545, 0.0], [-1.0, 1.343, 38.959]], "species": ["Be", "Be", "Be", "Be", "Be", "Be", "Be", "Be", "Be", "Be", "Be", "Be", "B", "B", "B", "B", "B", "B", "Be", "Be", "Be", "Be", "Be", "Be", "Be", "Be", "Be", "Be", "Be", "Be", "Si", "Si", "Ge", "Ge", "Si", "Ge", "Ge", "Si", "Ge", "Si", "Ge", "Si", "Si", "Si", "Si", "Ge", "Ge", "Ge", "Si", "Si", "Si", "Ge", "Ge", "Ge", "Si", "Si", "Si", "Ge", "Ge", "Ge", "Si", "Si", "Si", "Ge", "Ge", "Ge", "Si", "Si", "Si", "Ge", "Ge", "Ge", "Si", "Si", "Si", "Ge", "Ge", "Ge", "Si", "Si", "Si", "Ge", "Ge", "Ge", "Si", "Si", "Si", "Ge", "Ge", "Ge", "Ge", "Ge", "Ge", "Si", "Si", "Si", "Si", "Ge", "Si", "Ge", "Si", "Ge", "Ge", "Si", "Ge", "Ge", "Si", "Si", "Be", "Be", "Be", "Be", "Be", "Be", "Be", "Be", "Be", "Be", "Be", "Be", "B", "B", "B", "B", "B", "B", "Be", "Be", "Be", "Be", "Be", "Be", "Be", "Be", "Be", "Be", "Be", "Be", "B", "B", "B", "B", "B", "B", "Be", "Be", "Be", "Be", "Be", "Be", "Be", "Be", "Be", "Be", "Be", "Be", "Be", "Be", "Be", "Be", "Be", "Be", "Be", "Be", "Be", "Be", "Be", "Be", "Be", "Be", "Be", "Be", "Be", "Be", "Be", "Be", "Be", "Be", "Be", "Be", "B", "B", "B", "B", "B", "B"], "cartesian_positions_angstrom": [[1.319, 3.96, -15.96], [-3.276, 3.029, -15.952], [-1.313, 5.808, -15.945], [-0.662, 1.204, -15.946], [-0.977, 3.509, -15.96], [-1.645, 8.113, -15.934], [-5.885, 4.862, -15.933], [-4.246, 9.981, -15.933], [-3.924, 7.67, -15.92], [-3.61, 5.353, -15.916], [-6.201, 7.181, -15.918], [0.971, 6.261, -15.913], [0.31, 2.543, -14.774], [-2.953, 9.036, -14.757], [-2.27, 4.458, -14.756], [-0.309, 7.194, -14.728], [2.269, 5.352, -14.738], [-4.907, 6.263, -14.696], [-3.22, 3.06, -13.824], [-1.649, 8.072, -13.806], [1.216, 3.971, -13.843], [-1.0, 3.454, -13.839], [-4.29, 9.953, -13.799], [-3.67, 5.247, -13.766], [-6.148, 7.301, -13.764], [-1.181, 5.75, -13.792], [-0.658, 1.171, -13.779], [-6.001, 4.918, -13.77], [-3.883, 7.646, -13.727], [1.042, 6.343, -13.724], [-1.949, 2.539, -11.928], [-5.693, 8.545, -11.883], [-0.031, 4.335, -11.871], [-4.118, 3.931, -11.838], [-2.206, 8.098, -11.637], [-3.724, 9.945, -11.6], [-5.812, 7.046, -9.874], [-4.0, 5.423, -9.857], [1.95, 6.931, -9.808], [-0.015, 5.536, -9.801], [-2.037, 6.786, -9.712], [-7.785, 5.689, -9.68], [-5.828, 8.356, -7.857], [-2.005, 8.259, -7.81], [-1.979, 2.789, -7.861], [-3.979, 4.11, -7.851], [0.014, 4.139, -7.858], [-3.886, 9.754, -7.793], [-3.94, 5.523, -5.893], [-7.83, 5.574, -5.85], [0.003, 5.533, -5.893], [-1.973, 6.901, -5.857], [-5.865, 6.953, -5.894], [1.955, 6.942, -5.895], [-1.96, 8.317, -3.921], [-5.881, 8.317, -3.921], [-1.96, 2.772, -3.921], [-3.921, 4.158, -3.921], [-3.921, 9.703, -3.921], [0.0, 4.158, -3.921], [-3.921, 5.545, -1.96], [0.0, 0.0, -1.96], [0.0, 5.545, -1.96], [-1.96, 6.931, -1.96], [-5.881, 6.931, -1.96], [1.96, 6.931, -1.96], [-1.96, 8.317, 0.0], [-5.881, 8.317, 0.0], [-1.96, 2.772, 0.0], [-3.921, 4.158, 0.0], [-3.921, 9.703, 0.0], [0.0, 4.158, 0.0], [-3.921, 5.545, 1.96], [-7.841, 5.545, 1.96], [0.0, 5.545, 1.96], [-1.96, 6.931, 1.96], [-5.881, 6.931, 1.96], [1.96, 6.931, 1.96], [-1.96, 8.317, 3.921], [1.96, 2.772, 3.921], [-1.96, 2.772, 3.921], [-3.921, 4.158, 3.921], [-3.921, 9.703, 3.921], [0.0, 4.158, 3.921], [-3.91, 5.572, 5.851], [-7.84, 5.53, 5.893], [-0.021, 5.521, 5.893], [-1.946, 6.952, 5.895], [-5.888, 6.939, 5.894], [1.946, 6.898, 5.854], [-3.885, 4.205, 7.794], [-3.909, 9.677, 7.856], [-0.062, 4.106, 7.848], [1.938, 2.784, 7.859], [-2.006, 2.708, 7.808], [-1.908, 8.352, 7.861], [-3.865, 5.684, 9.683], [1.88, 6.774, 9.705], [-3.938, 11.071, 9.8], [-5.894, 6.922, 9.803], [-0.081, 5.41, 9.858], [-1.89, 7.04, 9.878], [-3.713, 4.395, 11.604], [-2.208, 2.536, 11.632], [-0.2, 3.907, 11.835], [-3.952, 9.868, 11.871], [-1.765, 8.54, 11.885], [-5.871, 8.062, 11.927], [-6.842, 6.273, 13.714], [0.035, 7.603, 13.723], [-2.088, 4.873, 13.754], [-4.629, 6.698, 13.77], [2.689, 5.737, 13.788], [-2.236, 7.265, 13.759], [0.239, 5.206, 13.76], [-4.306, 4.372, 13.796], [-4.925, 8.984, 13.832], [-2.706, 9.468, 13.837], [-1.656, 2.505, 13.8], [0.702, 3.011, 13.822], [-1.005, 6.224, 14.688], [-5.591, 5.313, 14.731], [-0.326, 1.611, 14.724], [1.635, 4.42, 14.753], [-2.968, 3.454, 14.752], [-3.627, 8.047, 14.764], [-6.884, 6.226, 15.906], [-2.298, 7.142, 15.91], [0.292, 5.315, 15.911], [-0.022, 7.631, 15.915], [-4.263, 4.394, 15.93], [-1.983, 4.823, 15.923], [-1.662, 2.527, 15.927], [-4.918, 9.009, 15.954], [-4.596, 6.704, 15.936], [2.595, 5.764, 15.943], [0.624, 2.993, 15.947], [-2.62, 9.468, 15.955], [1.284, 6.688, 17.115], [-3.94, 10.386, 17.136], [-1.325, 8.54, 17.125], [-0.679, 3.916, 17.124], [-5.904, 7.616, 17.129], [-3.288, 5.763, 17.121], [0.309, 5.3, 18.06], [-4.921, 8.996, 18.081], [-2.314, 7.154, 18.054], [-1.655, 2.526, 18.067], [-6.884, 6.231, 18.067], [-4.267, 4.38, 18.073], [-0.02, 7.613, 18.07], [2.593, 5.77, 18.079], [-2.635, 9.457, 18.085], [-1.985, 4.839, 18.074], [0.627, 2.989, 18.082], [-4.595, 6.69, 18.073], [1.285, 6.689, 19.347], [-3.942, 10.39, 19.347], [-1.33, 8.529, 19.344], [-0.674, 3.919, 19.345], [-5.902, 7.607, 19.352], [-3.292, 5.769, 19.346], [-1.002, 6.232, 19.601], [1.61, 4.375, 19.608], [-3.614, 8.069, 19.605], [-2.963, 3.449, 19.605], [-0.351, 1.605, 19.606], [-5.576, 5.31, 19.607], [-0.022, 7.611, 20.885], [2.592, 5.766, 20.884], [-2.637, 9.457, 20.88], [-1.982, 4.842, 20.872], [0.627, 2.993, 20.892], [-4.592, 6.685, 20.898], [0.307, 5.304, 20.869], [-4.921, 8.998, 20.882], [-2.311, 7.15, 20.876], [-1.658, 2.526, 20.877], [-6.886, 6.224, 20.878], [-4.271, 4.381, 20.87], [-1.002, 6.226, 21.822], [1.614, 4.378, 21.825], [-3.618, 8.075, 21.836], [-2.965, 3.456, 21.817], [-0.348, 1.604, 21.832], [-5.58, 5.299, 21.829]]}}], "run_times": ["structure search with the learned potential PET-MAD, 3 runs (186 to 248 atoms): 858 to 2,054 s each on 16 vCPUs (AMD EPYC, Intel Xeon).", "r²SCAN relaxation in our DFT code (186 atoms): 129 s on 16 vCPUs (AMD EPYC).", "r²SCAN single point in our DFT code (186 atoms): 1,126 s on 16 vCPUs (Intel Xeon)."]}